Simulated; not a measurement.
{"title": "On fluorinated monoclinic ZrO₂(-111), with 18.0 F per nm², SiCl(CH₃)₃ hands one Cl to one Zr atom, and leaves with one of the surface's halogen atoms", "sort": "barrier of a ligand exchange", "process": "A model of a step in thermal atomic layer etching. Materials and reagents are varied systematically, so this pair needn't be a known or workable etch.", "equation": "F* + SiCl(CH₃)₃ → Cl* + SiF(CH₃)₃", "notation": "A star marks what is bound to the surface. Each gas is the one written molecule, though some would condense or form dimers, as those of Al and Ga do strongly.", "surface": "fluorinated monoclinic ZrO₂(-111), with 18.0 F per nm². The reacting atom is one of the top Zr atoms, chosen for its bonds to F. It starts with 5 F and 3 O as neighbours, of which 1 F is terminal. Only paths that hand the ligand to that atom were searched.", "series": [{"series": "On fluorides and fluorinated surfaces, SiCl(CH₃)₃ hands one Cl to a metal atom, and leaves with one of the surface's halogen atoms", "what_changes": "the surface", "here": "fluorinated monoclinic ZrO₂(-111), with 18.0 F per nm²"}, {"series": "On fluorinated monoclinic ZrO₂(-111), with 18.0 F per nm², a reagent hands one Cl to one Zr atom, and leaves with one of the surface's halogen atoms", "what_changes": "the reagent", "here": "SiCl(CH₃)₃"}, {"series": "On fluorinated monoclinic ZrO₂(-111), with 18.0 F per nm², a compound of Si hands one Cl to one Zr atom, and leaves with one of the surface's halogen atoms", "what_changes": "the ligands that stay", "here": "SiCl(CH₃)₃"}, {"series": "On fluorinated monoclinic ZrO₂(-111), with 18.0 F per nm², Si(CH₃)₃L hands one L to one Zr atom, and leaves with one of the surface's halogen atoms", "what_changes": "the ligand L", "here": "Cl"}], "method": {"slab": "The slab was cut from the bulk crystal, with 3 trilayers, of which the lowest is held. Some of the top layer's O were each exchanged for two F, at places that were sought with the learned potential PET-MAD and ranked in r²SCAN+rVV10. That layer is an oxyfluoride, with about a quarter of the F below the surface. Its back has the same ending, which is held too. For this record DFT relaxed all but the 48 held atoms of the slab's 132 (Zr₃₆O₄₈F₄₈), in a periodic cell of 11.97 by 12.18 Å at 114° (1.33 nm²) that is 30 Å high.", "dft": "Plane-wave PAW DFT, with a cutoff of 570 eV (around which the plane waves fade out), the Γ point alone, Gaussian smearing of 0.02 eV and a dipole correction. Each gas is one molecule in a box, at the same cutoff. Structures were converged on r²SCAN+rVV10's own forces, to 0.03 eV/Å unless a doubt says otherwise, by our optimiser, in which a learned potential only chooses the next point. Each energy is then a single point with a search for lower electronic states, magnetic ones included. The values in HSE06-D3(BJ), rev-vdW-DF2, RPBE and ωB97M-V are such single points on r²SCAN+rVV10's structures, and not those methods' own minima or saddles. RPBE has no dispersion term, so can put a state that dispersion binds, as it does a large adsorbed molecule, far too high.", "search": "Paths were searched with the potential PET-MAD (PET-MAD-S 1.6, learned from r²SCAN without spin), with D3(BJ) added. From 15 choices of reacting atoms it relaxed 200 poses with the bonds half made, tried to climb from 38 of them to saddles, and drove the bonds from 20 other starts, and found 25 paths, repeats included. The choices were of these sorts: Si goes to a terminal F of the same Zr atom; Si goes to a terminal F that isn't bonded to that Zr atom; Si goes to a bridging F of the same Zr atom; Si goes to a bridging F that isn't bonded to that Zr atom. 3 of the lowest paths were then tried in DFT. The record gives one that runs downhill from the gas if there is one, and otherwise the lowest, preferring those without side reactions. Each saddle has a negative curvature in DFT, and was followed down on both sides. A lower path, or another reaction altogether, may exist. Any barrier between the gas and the path's start wasn't searched for in DFT. Where a path's products lie above its saddle, it was ranked mostly by their energy in the potential. The potential also searched for deeper bound states, from about 30 starts in which the ligand had already passed. In r²SCAN+rVV10, none had a rise to the products over 0.1 eV above the path's largest.", "zero_point_terms": "They are harmonic, from the vibrations of 16 atoms at and around the reacting bonds, with all the others held.", "warnings": "The optimiser's points go through the program's interface for dynamics, which can warn of a trajectory's energy whenever the search jumps to an unrelated structure. A real change of electronic state at a given structure shows against its single point, and is then listed as a doubt."}, "known_errors": ["This sort missed our check against the temperatures at which chlorosilanes begin to exchange Cl for F on fluoride powders, which tests only an order. Over 14 cases, the path's highest point over the free reagent in r²SCAN+rVV10 put 16 of 22 like pairs (73%) in the measured order, where the mark was 75% and chance gives 50%. No other reagent or sort of surface was tested. Si(CH₃)₄, which doesn't react, lay above SiCl₄ on 5 of the 5 fluorides that have both values, where the mark was 5 of 6. No single step's measured barrier was found.", "A search with twice the effort and another seed led DFT to a highest saddle or a product over 0.1 eV lower in 8 of 28 repeated cases (by up to 1.19 eV), and to another sort of outcome in 3. On bare oxides alone, it found a lower one in 4 of 7. A finer k-mesh changed 14 cases' energies by 0.003 eV on average (0.4% of their mean size), and by at most 0.01.", "Molecules and crystals passed our check of the changes between like cases, against measured or tabulated enthalpies, which include the vibrations that these energies lack. r²SCAN+rVV10's mean errors, with their shares of the enthalpies' mean size, were 0.17 eV (5%) for 19 sublimations of halides, 0.10 eV (9%) for 13 gaseous dimers and adducts, 0.31 eV (33%) for 9 gas reactions that each exchange two to four F for Cl (half of it from InF₃ alone) and 0.33 eV (35%) for 4 reactions that form gaseous acetylacetonates. In the first two groups its values mostly lie above the enthalpies. On r²SCAN+rVV10's structures the four shares were 4, 8, 50 and 52% in HSE06-D3(BJ); 11, 10, 39 and 46% in rev-vdW-DF2; 43, 42, 41 and 53% in RPBE; 4, 5, 35 and 24% in ωB97M-V.", "Energies are electronic ones, extrapolated to no smearing, with no zero-point, thermal or entropy terms and no spin–orbit coupling. They hold for this slab and coverage, and the slab's size wasn't varied for this case."], "doubts": ["Some of these results are doubtful; see the notes after them."], "reacting_bonds": {"site_and_mechanism": "Si goes to a terminal F of the same Zr atom", "bonds_to_form": ["Cl134–Zr112", "Si133–F131"], "bonds_to_break": ["Si133–Cl134"], "bonds_free_to_break_or_stay": ["F131–Zr112"]}, "outcome": "One saddle was found on the path. The step's largest rise is from the adsorbed complex to the products apart.", "values": [{"quantity": "barrier", "definition": "The energy of the saddle less that of the adsorbed complex. The path itself starts 0.11 eV above the latter, and no barrier between those two was calculated.", "eV": {"r²SCAN+rVV10": 1.09, "HSE06-D3(BJ)": 1.14, "rev-vdW-DF2": 1.05, "RPBE": 1.27, "ωB97M-V": 1.11}, "agreement": "The slab's 4 methods with dispersion span 0.09 eV, or 8% of r²SCAN+rVV10's value.", "zero_point_term_to_add_eV": {"r²SCAN+rVV10": 0.01}}, {"quantity": "saddle's energy from the gas", "definition": "The energy of the saddle less that of the reactants apart. It's negative where the saddle lies below the gas's level.", "eV": {"r²SCAN+rVV10": 0.49, "HSE06-D3(BJ)": 0.43, "rev-vdW-DF2": 0.57, "RPBE": 1.66, "ωB97M-V": 0.44}, "agreement": "The slab's 4 methods with dispersion agree on the sign, and span 0.14 eV, or 29% of r²SCAN+rVV10's value. RPBE, without dispersion, has the same sign as r²SCAN+rVV10.", "zero_point_term_to_add_eV": {"r²SCAN+rVV10": 0.04}}, {"quantity": "reverse barrier", "definition": "The energy of the saddle less that of the path's end.", "eV": {"r²SCAN+rVV10": 1.07, "HSE06-D3(BJ)": 1.09, "rev-vdW-DF2": 0.94, "RPBE": 0.74, "ωB97M-V": 1.1}, "agreement": "The slab's 4 methods with dispersion span 0.16 eV, or 15% of r²SCAN+rVV10's value.", "zero_point_term_to_add_eV": {"r²SCAN+rVV10": -0.01}}, {"quantity": "largest rise", "definition": "Each method's own largest rise from one state to a later one, between the reactants and the products, among the states that it calculated. In r²SCAN+rVV10 it's from the adsorbed complex to the products apart.", "eV": {"r²SCAN+rVV10": 1.41, "HSE06-D3(BJ)": 1.45, "rev-vdW-DF2": 1.29, "RPBE": 1.66, "ωB97M-V": 1.46}, "agreement": "The slab's 4 methods with dispersion span 0.17 eV, or 12% of r²SCAN+rVV10's value.", "zero_point_term_to_add_eV": {"r²SCAN+rVV10": -0.03}}, {"quantity": "adsorption energy", "definition": "The energy of the adsorbed complex less that of the reactants apart. It's negative where the gas binds, before it reacts. Only places near the reacting sites were searched.", "eV": {"r²SCAN+rVV10": -0.61, "HSE06-D3(BJ)": -0.71, "rev-vdW-DF2": -0.48, "RPBE": 0.4, "ωB97M-V": -0.66}, "agreement": "The slab's 4 methods with dispersion agree on the sign, and span 0.23 eV, or 38% of r²SCAN+rVV10's value. RPBE, without dispersion, has the opposite sign to r²SCAN+rVV10.", "zero_point_term_to_add_eV": {"r²SCAN+rVV10": 0.03}}, {"quantity": "reaction energy", "definition": "The energy of the products apart less that of the reactants apart. It's negative where the step releases energy. The surface after was relaxed from this path's end, and may not be in its lowest form.", "eV": {"r²SCAN+rVV10": 0.8, "HSE06-D3(BJ)": 0.74, "rev-vdW-DF2": 0.82, "RPBE": 1.15, "ωB97M-V": 0.8}, "agreement": "The slab's 4 methods with dispersion agree on the sign, and span 0.08 eV, or 10% of r²SCAN+rVV10's value. RPBE, without dispersion, has the same sign as r²SCAN+rVV10.", "zero_point_term_to_add_eV": {"r²SCAN+rVV10": 0.0}}, {"quantity": "reaction energy before anything leaves", "definition": "The energy of the path's end less that of the reactants apart.", "eV": {"r²SCAN+rVV10": -0.58, "HSE06-D3(BJ)": -0.67, "rev-vdW-DF2": -0.37, "RPBE": 0.92, "ωB97M-V": -0.66}, "agreement": "The slab's 4 methods with dispersion agree on the sign, and span 0.30 eV, or 52% of r²SCAN+rVV10's value. RPBE, without dispersion, has the opposite sign to r²SCAN+rVV10.", "zero_point_term_to_add_eV": {"r²SCAN+rVV10": 0.05}}, {"quantity": "desorption energy of what leaves", "definition": "The energy of the products apart less that of the path's end. It includes the surface's relaxation afterwards, and no barrier to it was searched for.", "eV": {"r²SCAN+rVV10": 1.38, "HSE06-D3(BJ)": 1.4, "rev-vdW-DF2": 1.19, "RPBE": 0.22, "ωB97M-V": 1.46}, "agreement": "The slab's 4 methods with dispersion agree on the sign, and span 0.27 eV, or 20% of r²SCAN+rVV10's value. RPBE, without dispersion, has the same sign as r²SCAN+rVV10.", "zero_point_term_to_add_eV": {"r²SCAN+rVV10": -0.05}}, {"quantity": "reaction energy once the surface has settled", "definition": "The same equation's energy, with the surface after in the lowest form that a separate search found for the ligand on that atom. It was relaxed by DFT, at a cutoff of 570 eV throughout, and no path to it was calculated. This record's doubts don't cover that form.", "eV": {"r²SCAN+rVV10": 0.01, "rev-vdW-DF2": 0.04, "RPBE": 0.21, "HSE06-D3(BJ)": -0.02, "ωB97M-V": 0.02}, "agreement": "The slab's 4 methods with dispersion lie on both sides of zero, and span 0.06 eV."}], "rate_constants": {"about": "log₁₀ of rates in s⁻¹ over one saddle at one site, by harmonic transition-state theory. Each takes its method's energies, and r²SCAN+rVV10's quantum vibrations of the atoms that the zero-point terms cover, with those under 50 cm⁻¹ raised to that. The spread is that of the methods with dispersion. It isn't the whole error, since tunnelling, other paths, anharmonic motion and the other atoms' entropy are left out. None is given where a barrier is too low for the theory, or from a molecule that the method binds by under 3kT. They haven't been checked against measurements, and aren't rates of growth or etching.", "tables": [{"of": "From the gas over the saddle. It's for a free site and an ideal gas at 1 Torr, and holds while adsorbed molecules mostly desorb again. None is given where they would mostly fill the site. The products lie above this saddle, so the whole step can be far slower.", "rates": [{"celsius": 150, "log10_per_second": {"r²SCAN+rVV10": -6.8, "HSE06-D3(BJ)": -6.1, "rev-vdW-DF2": -7.8, "RPBE": -20.8, "ωB97M-V": -6.3}, "spread_in_decades": 1.7}, {"celsius": 250, "log10_per_second": {"r²SCAN+rVV10": -5.5, "HSE06-D3(BJ)": -5.0, "rev-vdW-DF2": -6.3, "RPBE": -16.9, "ωB97M-V": -5.1}, "spread_in_decades": 1.3}, {"celsius": 350, "log10_per_second": {"r²SCAN+rVV10": -4.6, "HSE06-D3(BJ)": -4.1, "rev-vdW-DF2": -5.3, "RPBE": -14.1, "ωB97M-V": -4.3}, "spread_in_decades": 1.2}]}, {"of": "From the adsorbed complex over the saddle. The molecule can desorb instead, so this doesn't rank gases by how readily they react. The products lie above this saddle, so the whole step can be far slower.", "rates": [{"celsius": 150, "log10_per_second": {"r²SCAN+rVV10": -1.7, "HSE06-D3(BJ)": -2.2, "rev-vdW-DF2": -1.2, "RPBE": null, "ωB97M-V": -1.9}, "spread_in_decades": 1.0}, {"celsius": 250, "log10_per_second": {"r²SCAN+rVV10": 0.7, "HSE06-D3(BJ)": 0.3, "rev-vdW-DF2": 1.2, "RPBE": null, "ωB97M-V": 0.6}, "spread_in_decades": 0.9}, {"celsius": 350, "log10_per_second": {"r²SCAN+rVV10": 2.4, "HSE06-D3(BJ)": 2.1, "rev-vdW-DF2": 2.8, "RPBE": null, "ωB97M-V": 2.3}, "spread_in_decades": 0.7}]}, {"of": "Backwards from the path's end over the saddle. The molecule can desorb instead, so this doesn't rank gases by how readily they react.", "rates": [{"celsius": 150, "log10_per_second": {"r²SCAN+rVV10": -0.1, "HSE06-D3(BJ)": -0.4, "rev-vdW-DF2": 1.4, "RPBE": 3.9, "ωB97M-V": -0.5}, "spread_in_decades": 1.9}, {"celsius": 250, "log10_per_second": {"r²SCAN+rVV10": 2.3, "HSE06-D3(BJ)": 2.1, "rev-vdW-DF2": 3.5, "RPBE": 5.5, "ωB97M-V": 2.0}, "spread_in_decades": 1.5}, {"celsius": 350, "log10_per_second": {"r²SCAN+rVV10": 4.0, "HSE06-D3(BJ)": 3.8, "rev-vdW-DF2": 5.0, "RPBE": 6.7, "ωB97M-V": 3.7}, "spread_in_decades": 1.3}]}]}, "states": {"about": "All of these are r²SCAN+rVV10's, unless a key names another method. An atom's number is its place in the cell, and a bonded neighbour is any atom within about 1.3 times the sum of the covalent radii, which at a saddle can be a mere contact. Energies count from the surface before the step, with any arriving gas far away. An imaginary wavenumber is from DFT's curvature along a direction that the optimiser's model gave, so its size is a lower limit. A slab's gap and edges are those of the whole thin slab at its k-points, surface states and underside included, so they aren't the material's own. Where a molecule has no bound empty level, its LUMO is a state of its box. The dipole is the whole cell's, and is positive where its positive end is on top.", "in_order": [{"state": "the surface before the step", "is": "a minimum", "lengths_Å": {"F131–Zr112": 1.89}, "bonded_neighbours_Å": {"Zr112": "F131 1.89, F102 2.20, F118 2.23, F121 2.33, F117 2.41, O109 2.03, O88 2.17, O86 2.19", "F131": "Zr112 1.89"}, "bader_charges_e": {"Zr112": 2.78, "F131": -0.65}, "gap_eV": {"r²SCAN+rVV10": 4.72, "HSE06-D3(BJ)": 5.87}, "band_edges_from_the_vacuum_eV": {"r²SCAN+rVV10": {"highest_filled": -9.63, "lowest_empty": -4.91}, "HSE06-D3(BJ)": {"highest_filled": -10.51, "lowest_empty": -4.64}}, "dipole_e_Å": 0.02}, {"state": "the arriving gas", "is": "a molecule of SiC₃H₉Cl", "lengths_Å": {"Si133–Cl134": 2.08}, "bonded_neighbours_Å": {"Si133": "C139 1.86, C135 1.86, C143 1.86, Cl134 2.08", "Cl134": "Si133 2.08"}, "bader_charges_e": {"Si133": 2.96, "Cl134": -0.81}, "homo_lumo_gap_eV": {"r²SCAN+rVV10": 7.08, "HSE06-D3(BJ)": 7.34}}, {"state": "the adsorbed complex", "is": "a minimum off the path, the lowest that was found with the gas whole, which may lie at another site", "energy_eV": -0.61, "lengths_Å": {"Si133–Cl134": 2.13, "Cl134–Zr103": 3.23, "Cl134–F124": 2.84}, "bonded_neighbours_Å": {"Zr103": "O109 1.96, O82 2.01, O91 2.28, F124 2.05, F115 2.07, F94 2.16, F100 2.39", "F124": "Zr103 2.05, Zr106 2.21", "Si133": "C139 1.85, C135 1.85, C143 1.86, Cl134 2.13", "Cl134": "Si133 2.13"}, "bader_charges_e": {"Zr103": 2.74, "F124": -0.72, "Si133": 2.94, "Cl134": -0.78, "sum over the atoms from the gas": 0.07}, "gap_eV": {"r²SCAN+rVV10": 3.3, "HSE06-D3(BJ)": 4.2}, "dipole_e_Å": 0.56}, {"state": "the path's start", "is": "a minimum", "energy_eV": -0.49, "lengths_Å": {"Cl134–Zr112": 4.69, "Si133–F131": 4.01, "Si133–Cl134": 2.12, "F131–Zr112": 1.9}}, {"state": "the saddle", "is": "a saddle", "energy_eV": 0.49, "lengths_Å": {"Cl134–Zr112": 2.63, "Si133–F131": 1.94, "Si133–Cl134": 2.57, "F131–Zr112": 2.06}, "angles_deg": {"Si133–Cl134–Zr112": 90, "F131–Zr112–Cl134": 66, "Cl134–Si133–F131": 69, "Zr112–F131–Si133": 133}, "imaginary_wavenumber_per_cm": 151, "bonded_neighbours_Å": {"Zr112": "O109 2.05, O86 2.25, O88 2.27, F131 2.06, F118 2.18, F121 2.27, F102 2.29, F117 2.45, Cl134 2.63", "F131": "Si133 1.94, Zr112 2.06", "Si133": "C139 1.85, C135 1.86, C143 1.87, F131 1.94, Cl134 2.57", "Cl134": "Si133 2.57, Zr112 2.63"}, "bader_charges_e": {"Zr112": 2.76, "F131": -0.8, "Si133": 2.93, "Cl134": -0.63}, "gap_eV": {"r²SCAN+rVV10": 3.01, "HSE06-D3(BJ)": 3.9}, "dipole_e_Å": 0.49, "other_bonds_since_the_reactants": "Zr108–F126 parted"}, {"state": "the path's end", "is": "a minimum", "energy_eV": -0.58, "lengths_Å": {"Cl134–Zr112": 2.7, "Si133–F131": 1.7, "Si133–Cl134": 3.92, "F131–Zr112": 2.21}, "bonded_neighbours_Å": {"Zr112": "O109 2.06, O86 2.13, O88 2.15, F118 2.20, F131 2.21, F121 2.21, F102 2.26, F117 2.56, Cl134 2.70", "F131": "Si133 1.70, Zr112 2.21", "Si133": "F131 1.70, C135 1.84, C139 1.84, C143 1.85", "Cl134": "Zr103 2.62, Zr112 2.70"}, "bader_charges_e": {"Zr112": 2.77, "F131": -0.86, "Si133": 3.03, "Cl134": -0.62}, "gap_eV": {"r²SCAN+rVV10": 4.08, "HSE06-D3(BJ)": 5.06}, "dipole_e_Å": 0.8, "other_bonds_since_the_reactants": "Zr103–Cl134 formed, and Zr108–F126 parted"}, {"state": "the surface after the step", "is": "a minimum", "lengths_Å": {"Cl134–Zr112": 2.6}, "bonded_neighbours_Å": {"Zr112": "O109 2.04, O86 2.07, O88 2.09, F118 2.21, F121 2.26, F102 2.26, F117 2.46, Cl134 2.60", "Cl134": "Zr112 2.60, Zr103 2.75"}, "bader_charges_e": {"Zr112": 2.72, "Cl134": -0.62}, "gap_eV": {"r²SCAN+rVV10": 4.06, "HSE06-D3(BJ)": 5.09}, "band_edges_from_the_vacuum_eV": {"r²SCAN+rVV10": {"highest_filled": -8.93, "lowest_empty": -4.87}, "HSE06-D3(BJ)": {"highest_filled": -9.66, "lowest_empty": -4.57}}, "dipole_e_Å": 0.1, "other_bonds_since_the_reactants": "Zr103–Cl134 formed, and Zr108–F126 parted"}, {"state": "the leaving gas", "is": "a molecule of SiC₃H₉F", "lengths_Å": {"Si133–F131": 1.61}, "bonded_neighbours_Å": {"F131": "Si133 1.61", "Si133": "F131 1.61, C135 1.86, C143 1.86, C139 1.86"}, "bader_charges_e": {"F131": -0.88, "Si133": 3.06}, "homo_lumo_gap_eV": {"r²SCAN+rVV10": 7.31, "HSE06-D3(BJ)": 7.63}}]}, "structures": {"about": "Positions in Å of the reacting groups and the atoms that hold them, with the vacuum along +z. The minima and saddles are r²SCAN+rVV10's. The slab is periodic in its plane, so two bonded atoms may be printed a cell apart.", "the path's start": "Zr103 -1.80 -0.33 14.68; Zr112 -1.42 3.39 15.08; F131 -1.15 3.84 16.90; Si133 -2.59 1.15 19.51; Cl134 -2.41 -0.22 17.91; C135 -0.90 1.87 19.77; H136 -0.17 1.10 20.02; H137 -0.56 2.40 18.88; H138 -0.93 2.59 20.60; C139 -3.85 2.43 19.05; H140 -4.77 1.98 18.68; H141 -4.09 3.03 19.94; H142 -3.46 3.11 18.29; C143 -3.15 0.10 20.93; H144 -4.11 -0.37 20.72; H145 -2.42 -0.69 21.15; H146 -3.26 0.71 21.83", "the saddle": "Zr103 -1.86 -0.34 14.62; Zr112 -1.41 3.35 15.26; F131 -0.86 4.40 16.94; Si133 -1.17 4.12 18.84; Cl134 -1.71 2.00 17.50; C135 0.45 5.00 19.11; H136 1.28 4.34 18.86; H137 0.55 5.90 18.50; H138 0.54 5.25 20.17; C139 -2.71 5.15 18.77; H140 -3.54 4.59 18.34; H141 -3.00 5.42 19.79; H142 -2.57 6.06 18.20; C143 -1.29 2.93 20.27; H144 -2.24 2.39 20.29; H145 -0.48 2.20 20.27; H146 -1.20 3.52 21.19", "the path's end": "Zr103 -1.87 -0.27 14.75; Zr112 -1.45 3.26 15.08; F131 -1.09 4.17 17.05; Si133 -1.29 4.72 18.65; Cl134 -1.54 1.24 16.87; C135 0.38 5.33 19.14; H136 1.13 4.54 19.06; H137 0.70 6.16 18.52; H138 0.36 5.66 20.18; C139 -2.60 6.01 18.58; H140 -3.50 5.65 18.08; H141 -2.89 6.28 19.60; H142 -2.27 6.92 18.08; C143 -1.83 3.22 19.59; H144 -2.76 2.81 19.20; H145 -1.08 2.44 19.58; H146 -2.00 3.51 20.63"}, "notes_on_the_results": {"doubts": ["By the surface after the step, Zr108–F126 parted too. The equation doesn't show that, and the energies include it.", "Another proposed path, which might be lower, came to nothing in DFT. A fragment took another site first.", "This path leaves the surface 0.79 eV above its lowest form, so its reaction energy, and any rise to its products, overstate what the exchange has to cost."]}, "run_times": ["search for a molecule's low forms with the learned potential OrbMol-v2, 2 runs (14 atoms): 22 to 32 s each on 8 vCPUs (AMD EPYC).", "search for the step's paths with the learned potential PET-MAD and D3(BJ) (146 atoms): 6,359 s on 16 vCPUs (AMD EPYC).", "r²SCAN+rVV10 relaxation, with the learned potential PET-MAD choosing the steps, 12 runs (132 to 146 atoms): 43 to 323 s each on 16 vCPUs (AMD EPYC, Intel Xeon).", "r²SCAN+rVV10 single point, with a search for lower electronic states, 15 runs (132 to 146 atoms): 85 to 663 s each on 16 vCPUs (AMD EPYC, AMD EPYC 9755, Intel Xeon, Intel Xeon 6975P-C).", "r²SCAN+rVV10 relaxation of a molecule in the DFT code, with the learned potential PET-MAD choosing the steps, 3 runs (14 atoms): 24 to 54 s each on 8 vCPUs (AMD EPYC, Intel Xeon).", "r²SCAN+rVV10 single point of a molecule in the DFT code, with a search for lower electronic states, 5 runs (14 atoms): 28 to 63 s each on 8 vCPUs (AMD EPYC, AMD EPYC 9755, Intel Xeon).", "r²SCAN+rVV10 search for saddles and their ends in the DFT code, with the learned potential PET-MAD choosing the steps (146 atoms): 6,940 s on 16 vCPUs (AMD EPYC).", "rev-vdW-DF2 single point of a molecule in the DFT code, with a search for lower electronic states, 4 runs (14 atoms): 30 to 47 s each on 8 vCPUs (AMD EPYC, Intel Xeon).", "RPBE single point of a molecule in the DFT code, with a search for lower electronic states, 4 runs (14 atoms): 9 to 30 s each on 8 vCPUs (AMD EPYC, Intel Xeon).", "HSE06-D3(BJ) single point of a molecule in the DFT code, with a search for lower electronic states, 4 runs (14 atoms): 38 to 114 s each on 8 vCPUs (AMD EPYC, Intel Xeon).", "ωB97M-V single point of a molecule in the DFT code, with a search for lower electronic states, 2 runs (14 atoms): 138 to 158 s each on 8 vCPUs (AMD EPYC, Intel Xeon).", "rev-vdW-DF2 single point, with a search for lower electronic states, 2 runs (132 atoms): 46 to 47 s each on 16 vCPUs (AMD EPYC).", "RPBE single point, with a search for lower electronic states, 2 runs (132 atoms): 34 s each on 16 vCPUs (AMD EPYC).", "HSE06-D3(BJ) single point, with a search for lower electronic states, 2 runs (132 atoms): 19 s each on one H200.", "ωB97M-V single point, with a search for lower electronic states, 2 runs (132 atoms): 46 to 47 s each on one H200.", "rev-vdW-DF2 single points on 4 structures in the DFT code, with a search for lower electronic states (146 atoms): 290 s on 16 vCPUs (AMD EPYC).", "RPBE single points on 4 structures in the DFT code, with a search for lower electronic states (146 atoms): 324 s on 16 vCPUs (Intel Xeon 6975P-C).", "HSE06-D3(BJ) single points on 4 structures in the DFT code, with a search for lower electronic states (146 atoms): 83 s on one H100.", "ωB97M-V single points on 4 structures in the DFT code, with a search for lower electronic states (146 atoms): 217 s on one H100.", "r²SCAN+rVV10 force constants by finite differences in the DFT code, 5 runs (132 to 146 atoms): 121 to 3,866 s each on 16 vCPUs (AMD EPYC, AMD EPYC 9755, Intel Xeon).", "r²SCAN+rVV10 force constants by finite differences in the DFT code, 2 runs (14 atoms): 357 to 592 s each on 8 vCPUs (AMD EPYC, AMD EPYC 9755).", "search for bound states with the learned potential PET-MAD and D3(BJ) (146 atoms): 406 s on 16 vCPUs (AMD EPYC).", "search for low forms with the learned potential PET-MAD and D3(BJ) (132 atoms): 1,340 s on 16 vCPUs (Intel Xeon).", "r²SCAN+rVV10 relaxation of a molecule in the DFT code, with the learned potential OrbMol-v2 choosing the steps, 2 runs (14 atoms): 19 to 33 s each on 16 vCPUs (AMD EPYC).", "a run of the DFT code that needed more memory, 2 runs (14 atoms): 55 to 87 s each on 8 vCPUs (AMD EPYC).", "ωB97M-V single point of a molecule in the DFT code, with a search for lower electronic states, 2 runs (14 atoms): 18 to 19 s each on one H200."]}